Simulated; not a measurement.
{"formula": "Ti5Rh", "space_group": "Cmmm", "property": "orbital make-up of the electronic states", "method": {"name": "r²SCAN, with Löwdin's projections of the states", "program": "our DFT code", "known_error": "In our tests on 61 crystals, our DFT code and VASP agreed within 0.05 eV on a centre and 1 point on a share nine times in ten, but another choice of orbitals often changes a share by 10 to 60% of itself, and typically moves a centre by 0.1 eV, or by 0.3 for an early metal's d and 0.7 for a metal's p."}, "notes": ["Our DFT code projects the states on free atoms' orbitals, made orthogonal by Löwdin's method, and our own script averages over energy, so counts and shares are approximate.", "A shell's centre is the mean energy of the middle 80% of its filled states, over all its element's atoms, and its marks are the means around their 10% and 90% points. Its count includes its share of the bonds, so a formally empty shell has one too.", "Energies are from the Fermi level, and states are counted down to −12 eV, or −17 for Ti 3d. A shell may have gaps between its marks, so its centre is a mean and needn't be a level. Weight in a distant band can pull a mark far out, and the centre too.", "Densities of states are of both spins, and are converged to about 5%, except beside narrow peaks and in dips. Those at the Fermi level are averaged over about 0.1 eV, so beside a steep edge they take in its tail.", "The rest of the states lies in shells that aren't named, such as most elements' outer s, or in no orbital, as between the atoms. Most metals' empty p shells aren't projected on, so their neighbours' counts and shares take in part of that weight.", "The remaining notes are on the crystal's structure and ground state.", "r²SCAN can give a metal moments that are too large, or that the real one lacks, and can choose the wrong order."], "caution": "The crystal's structure or ground state is in some doubt; see the notes after the results.", "values": {"filled_shells": {"Ti 3d": {"electrons_per_atom": 2.9, "centre_eV": -1.3, "lower_mark_eV": -3.2, "upper_mark_eV": -0.3}, "Rh 4d": {"electrons_per_atom": 8.3, "centre_eV": -3.19, "lower_mark_eV": -4.0, "upper_mark_eV": -1.8}}, "states_at_the_fermi_level_per_eV_per_atom": 0.86, "mean_states_per_eV_per_atom_in_ranges_from_the_fermi_level": {"−1.5 to 0 eV": 1.23, "−0.3 to 0 eV": 1.06, "0 to 0.3 eV": 0.91, "0 to 1.5 eV": 1.21}, "shares_at_the_fermi_level_percent": {"Ti 3d": 78, "Rh 4d": 5, "the rest": 17}, "states_at_the_fermi_level_per_eV_per_atom_of_its_element": {"Ti 3d": 0.8, "Rh 4d": 0.25}}, "structure": {"cell": {"a": 3.137, "b": 13.833, "c": 4.49}, "sites": [["Ti", "2a", 0, 0, 0], ["Ti", "4i", 0, 0.3326, 0], ["Ti", "4j", 0, 0.1602, 0.5], ["Rh", "2c", 0.5, 0, 0.5]], "relaxed_in": "r²SCAN", "starting_structure": "a calculated one from the Alexandria database"}, "ground_state": {"method": "r²SCAN", "program": "our DFT code", "energy_above_hull_meV_per_atom": 62, "magnetic_order": "antiferromagnetic"}, "notes_on_the_results": {"notes": ["Within 1.5 eV of the Fermi level the density of states, per eV and atom and averaged over about 0.1 eV, is highest (1.67) at +1.20 eV. Within 1.5 eV of the Fermi level it is lowest (0.83) at +0.10 eV.", "The remaining notes are on the crystal's structure and ground state.", "Another structure of this formula, one from Alexandria in space group P4/mmm, lies 12 meV per atom below the crystal.", "In its magnetic order, a distortion strains the crystal by up to 1.0% and shifts atoms by up to 0.02 Å, which is averaged out in the structure that is given."]}, "run_times": {"this_property": ["Our DFT code, r²SCAN single point with density of states (12 atoms, 240 k-points, 1,650-point k-mesh for the density of states, spin-polarised): 81 s on 16 vCPUs (Intel Xeon)."]}}